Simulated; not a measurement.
{"formula": "La3Cu2Zn", "space_group": "P4/mmm", "property": "Bader charges", "method": {"name": "r²SCAN, with Bader's analysis of the density", "program": "our DFT code", "known_error": "In our tests on over 100 crystals, our DFT code's and VASP's mean charges of an element differed by 0.01 e in the median, and by about 0.3 e at most, in perchlorates, where our DFT code's match a calculation with all the electrons."}, "notes": ["A Bader charge is not an oxidation state: in a salt it's usually smaller, and in an alloy it also counts how the atoms share the space.", "Our own script averages the atoms' charges, and gives any maximum of the density on a bond between two like atoms of a non-metal or metalloid to those atoms.", "Electrons between the atoms, as in an electride, count as an atom's unless the density has a maximum there."], "values": {"mean_charges_e": {"La": 1.18, "Cu": -1.22, "Zn": -1.11}, "mean_basin_volumes_Å3": {"La": 24.6, "Cu": 24.9, "Zn": 26.3}}, "structure": {"cell": {"a": 3.686, "c": 11.027}, "sites": [["La", "1a", 0, 0, 0], ["La", "2g", 0, 0, 0.3273], ["Cu", "2h", 0.5, 0.5, 0.1649], ["Zn", "1d", 0.5, 0.5, 0.5]], "relaxed_in": "r²SCAN", "starting_structure": "a calculated one from the Alexandria database"}, "ground_state": {"method": "r²SCAN", "program": "our DFT code", "energy_above_hull_meV_per_atom": 39, "magnetic_order": "none"}, "run_times": {"this_property": ["Our DFT code, r²SCAN single point with Bader charges (6 atoms, 588 k-points): 23 s on 4 vCPUs (AMD EPYC)."]}}